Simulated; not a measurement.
{"formula": "ZnTiO3", "space_group": "R3c", "property": "point defect", "of": {"defect": "interstitial Zn"}, "method": {"name": "r²SCAN supercell at one k-point, searched from several starting structures in PBEsol, relaxed in VASP, given its energies by single points in our DFT code, corrected for its size, and set against HSE06's band edges", "program": "VASP 6.6.1 for the supercells' structures, with our DFT code for their energies, our DFT code for the band edges and the permittivity, and pydefect 0.10.1 for the correction", "known_error": "This sort of defect wasn't checked systematically, but donors' levels deeper than 0.1 eV were 0.4 eV from measured ones on average, and anion vacancies' 0.6 eV; formation energies were 0.5 eV off for Schottky and Frenkel pairs, nearly all in halides, and a like calculation of neutral oxygen vacancies was 0.8 eV off. All those tests but the oxygen vacancies' had VASP's energies for the supercells, and not our DFT code's. The cells weren't relaxed again in our DFT code, which would usually change the energies only slightly. A capture's relaxation and emission peak are more sensitive to that."}, "notes": ["Charges from +2 to 0 were calculated, in a supercell of 80 atoms whose images lie 10.2 Å apart. There, at one mean-value k-point, away from Γ, VASP relaxed six defect structures with PBEsol, and then, with r²SCAN, the best at each charge that the defect held. A relaxation stops, often at its first step in the second functional, once it is predicted to gain under 4 meV more in the first or 8 meV in the second, and that gain is counted. One that runs out of steps may have up to 50 meV left. The size correction (after Kumagai and Oba) uses a static permittivity of 28 to 37 by axis.", "Only its likeliest places were calculated, so a lower one may have been missed. Only the nearest neighbours are listed, so longer bonds may be left out. In such a compound of Ti, HSE06's gap may be too wide as well as too narrow, and the levels' depths err with it. The edges' error also passes into the formation energies of charged states, and of those with a shallow or localised carrier.", "The remaining notes are on the crystal's structure and ground state.", "A real form can lie above another if it is made at high pressure or temperature. DFT can also misrank two forms, as r²SCAN puts rutile above anatase, and hcp Co above bcc.", "In a wide-gap oxide of Ti, V, Nb, Ta, Mo or W, the gap in r²SCAN is typically 0 to 15% below the measured edge of absorption, by our tests."], "caution": "Some of these results are doubtful; see the notes after them.", "values": {"host_band_gap_eV": 4.57, "stable_charges": [2, 1, 0], "further_charges_may_be_stable": true, "transition_levels": [{"charges": "+2/+1", "above_valence_band_eV": 3.78, "below_conduction_band_eV": 0.79, "kind": "electron localised at the defect"}, {"charges": "+1/0", "above_valence_band_eV": null, "below_conduction_band_eV": null}], "formation_energy_with_fermi_level_at_valence_band_top_eV": {"+2": -4.41, "+1": -0.62, "0": null}, "formation_energy_with_fermi_level_in_mid_gap_eV": 0.16, "growth_for_these_energies": {"favours_the_defect": "most", "chemical_potentials_from_elements_at_0_K_eV": {"Zn": 0.0}, "in_equilibrium_with": ["the phases into which the crystal would decompose, in its place", "elemental Zn"]}, "opposite_growth": {"chemical_potentials_from_elements_at_0_K_eV": {"Zn": -2.17}, "in_equilibrium_with": ["the phases into which the crystal would decompose, in its place", "O₂ gas at 1000 K and 1 bar", "solid Zn₂Ti₃O₈ from the Materials Project"], "adds_to_formation_energy_eV": 2.17}, "unpaired_electrons": {"+2": 0, "+1": 1}, "capture_of_a_carrier": {"charge_before": 1, "captures": "hole", "zero_phonon_line_eV": 3.78, "relaxation_energy_eV": 0.68, "mean_phonon_energy_meV": 82, "huang_rhys_factor": 8.3, "classical_barrier_to_nonradiative_capture_eV": 3.51, "emission_peak_if_radiative_eV": 3.1, "emission_width_at_300_K_eV": 0.58}}, "structure": {"cell": {"a": 5.083, "c": 13.752}, "sites": [["Zn", "6a", 0, 0, 0], ["Ti", "6a", 0, 0, 0.2204], ["O", "18b", 0.0429, 0.3434, 0.2829]], "relaxed_in": "r²SCAN", "starting_structure": "a calculated one from the Materials Project"}, "ground_state": {"method": "r²SCAN", "program": "our DFT code", "energy_above_hull_meV_per_atom": 35, "magnetic_order": "none"}, "notes_on_the_results": {"notes": ["Aligned by the mean electrostatic potential, HSE06's valence-band top lies 0.78 eV below r²SCAN's, and its conduction-band bottom 0.54 eV above r²SCAN's, whose gap is 3.25 eV with the supercell's settings. Unless it is said below, a deep level stays put while those edges move, so its depth changes by that edge's shift.", "The formation energies and levels are from single points in our DFT code with r²SCAN, at the same k-point, on the structures that VASP relaxed: the perfect cell's and the defect's at a charge of +2, and also as the trapped electron distorts it. The elements' energies are our DFT code's too, as the chemical potentials are. The structures, the spins, the orbitals that decide which states count, the band masses and the relaxation that follows a capture are VASP's. So are r²SCAN's own gap and band edges above, and the energy by which the perfect crystal traps a carrier, which therefore compares only roughly with the energies here.", "At the level (+2/+1) the electron is localised on a single Ti (one with 6 O neighbours). Its energy is taken from the orbital that it fills, in the distorted cell with that orbital empty, since r²SCAN would spread it out, and moves with the conduction-band bottom from r²SCAN to HSE06. The level (+1/0) isn't given: a further electron may well be held like the one before it, but this method can't show how deeply. It isn't known whether the defect can turn negative.", "At a charge of +2, it has 6 O at 2.05 to 2.11 Å and 1 Zn at 2.30 Å. At a charge of +1 the defect has the localised electron. 70% of its orbital is on one Ti. The Ti's 6 bonds to O, of 1.90 to 2.06 Å, lengthen by between 0.03 and 0.06 Å.", "These energies put the crystal 35 meV per atom above its competing phases of other formulas, so it is taken as level with them, which narrows the chemical potentials' range or fixes them.", "At a charge of +1 the defect can capture a hole from the valence-band top, which frees 3.78 eV. The atoms then move, by 1.0 amu^½ Å in mass-weighted distance, and give 0.68 eV to phonons, so the emission peaks at 3.10 eV. Of that relaxation, 0.33 eV is the correction for the cell's size, mostly for the ions' polarisation beyond it. The motion and its forces are only those within the cell. By the forces that set off that motion, the phonons' mean energy is 82 meV, and so the Huang–Rhys factor is 8.3. That makes the band 0.56 eV wide at half its height in the cold, and 0.58 eV at 300 K. The two states' parabolas cross 3.5 eV up, which is the classical barrier to capture without light. Any error in HSE06's gap passes into these energies. Stiff modes rule the phonons' mean energy, so the Huang–Rhys factor is a lower bound. In our tests in GaN, this method's emission peaks were 0.15 to 0.9 eV too low.", "By this method an electron also traps itself in the perfect crystal, by 0.46 eV, so no more than the rest of its depth binds it to the defect.", "These numbers aren't settled, and are only for information. With the Fermi level at the valence-band top, the formation energy came out at 3.92 eV or less at a charge of 0. A bound isn't a run's energy, but that of the next charge with a weakly bound carrier added.", "O₂ is taken as no richer than at 1000 K and 1 bar, and all else is at 0 K. With the Fermi level less than 2.20 eV above the valence-band top its energy is below zero, so it would form until it had pushed the Fermi level back.", "The remaining notes are on the crystal's structure and ground state.", "Another structure of this formula, one from the Materials Project in space group R-3, lies 26 meV per atom below the crystal."]}, "run_times": {"this_property": ["Our DFT code, r²SCAN single point, 4 runs: from 6 s (10 atoms, 108 k-points) to 29 s (80 atoms, 1 k-point) on 4 vCPUs (Intel Xeon), summing to 71 s.", "Our DFT code, HSE06 single point with band energies (10 atoms, 4×4×4 k-mesh, bands at 2 k-points): 19 s on 16 vCPUs (AMD EPYC).", "Our DFT code, r²SCAN single point with band energies, 2 runs (10 atoms, 6×6×6 k-mesh): 6 s (bands at 18 k-points) and 11 s (bands at 4 k-points) on 4 vCPUs (AMD EPYC).", "Our DFT code, r²SCAN DFPT Γ-point phonons, permittivity and Born charges with their ground state (10 atoms, 108 k-points, further k-points of its own for the field's response): 24 s on 4 vCPUs (AMD EPYC 9R45).", "pydefect, finite-size charge corrections, 13 runs: 2 to 3 s each on 4 vCPUs, summing to 28 s.", "Its runs, timed or not, include those on the perfect crystal, and any on an element, but not those behind its hull of competing phases."]}}